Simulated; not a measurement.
{"fragment": "SiFI", "formula": "SiFI", "face": "tetragonal MoSi₂(112)", "about": "Part of a network of reactions for the thermal atomic layer deposition of MoSi2 on itself. The slab was cut from the crystal at rev-vdW-DF2's lattice (a = 3.215, c = 7.867 Å), and is 8.3 Å thick, with its lowest 57% of atoms held and Si outermost. In rev-vdW-DF2 it had the lowest surface energy of 19 endings of 9 low-index faces that aren't polar, each in its smallest cell, at chemical potentials midway between those of the film's equilibria with its two neighbouring solids. In rev-vdW-DF2's tests of this slab with Cl, CO and an adatom, a finer k-mesh than the energies' moved an energy of adsorption by up to 0.02 eV (1.8%), a wider cell (where the site was the same) by 0.03 eV (2.3%), and more held layers by 0.09 eV (7.4%), where the percentages are of those energies' mean size. Its outer atoms shift off their symmetric places, in patterns that lie within 0.02 eV a cell of one another. The film is taken to be this form of the crystal, though it may grow in another, or be amorphous.", "method": "Plane-wave PAW DFT. rev-vdW-DF2 made the structures and vibrations, from starts that learned potentials proposed, and r²SCAN+rVV10, optB88-vdW and RPBE are single points on those structures. optB88-vdW is close kin to rev-vdW-DF2, so their agreement shows little, and RPBE has no dispersion, so it binds large fragments too weakly. A star marks what is adsorbed. Each fragment is alone in its cell on a clean face, where a film that grows is crowded and rough. Energies are electronic, with no zero-point energy unless they say so. The slab is Mo24Si60, with its lowest 48 atoms held, in a cell of 1.24 nm² by 25 Å, with a dipole correction. Its k-mesh is 2×2 shifted for structures and 3×3 for energies, which are extrapolated from a Gaussian smearing of 0.2 eV. Each energy had a search for lower electronic states. rev-vdW-DF2's also tested for a magnet, and the other methods have spin only where it found one. Free molecules and solids were relaxed in rev-vdW-DF2 too, in cells and meshes of their own, and each method has one cutoff for them and the slab. Atoms count as bonded within 1.22 times the sum of their covalent radii plus 0.1 Å, and hollows of different stacking aren't told apart. Wavenumbers are with the slab held still, so by the reduced mass the stretch of a bond to one of its atoms is too low, by up to about half where that atom is much the lighter.", "search": "The learned potential PET-MAD relaxed 112 starts, which were made by docking it at random sites. It then tried 64 changes to the lowest. Another learned potential relaxed 144 more starts. DFT relaxed 5 of the proposed structures.", "known_errors": ["Against 9 binding energies of H, O and small molecules on Ru, Rh and Ir, derived from measurements, the mean absolute error was 0.33 eV (29% of the mean size) in rev-vdW-DF2, 0.49 (43%) in r²SCAN+rVV10, 0.33 (29%) in optB88-vdW and 0.29 (25%) in RPBE. In rev-vdW-DF2, all of them were too strong. RPBE's error is mostly that of NH₃ and two alkanes, which it binds too weakly or not at all. In rev-vdW-DF2, 7 differences between them of over 0.2 eV (0.61 on average) were 25% off, and 100% had the right sign. So rev-vdW-DF2 missed our pass mark (0.2 eV and 25%, with differences under 50% off and 85% right in sign). Trends between faces are barely tested. No measured case had a halogen, a precursor or a large ligand, or was on Mo or a compound.", "A random 75 early fragments were searched again, about three times as hard and from another seed. In rev-vdW-DF2 that found a state over 0.1 eV lower (3% of a mean formation energy) in 6 of them, by at most 0.8 eV. The larger ones among them had had about 50 to 65 starts on PET-MAD, where later ones have 112."], "first_starts_that_became_something_else_on_PET-MAD": {"SiF* + I*": 11, "SiI* + F*": 10, "F* + I* + Si*": 3}, "formation_energy_eV": {"reaction": "HF(g) + SiH4(g) + HI(g) → SiFI* + 3 H2(g)", "rev-vdW-DF2": -2.64, "r²SCAN+rVV10": -2.77, "optB88-vdW": -2.68, "RPBE": -1.84, "range": "0.93 eV, 37% of their mean size (0.13 eV without RPBE)", "signs": "agree"}, "in_rev-vdW-DF2": {"bonded": "Si to 1 Mo and 1 Si", "bonds_to_the_slab_Å": {"Si2–Si(s)": [2.28], "Si2–Mo(s)": [2.51]}, "own_bonds_Å": {"F1–Si2": 1.62, "Si2–I3": 2.5}, "bader_charge_e": -0.08, "bader_charges_e": {"F1": -0.87, "Si2": 1.25, "I3": -0.46}, "work_function_eV": {"clean": 4.58, "with_it": 4.88}, "d_band_centre_of_the_bonded_atoms_when_clean_eV": -0.28, "largest_move_of_a_slab_atom_Å": 0.28, "wavenumbers_cm-1": "19 33 71 117 177 203 276 395 802", "poses_and_their_eV_above_it_on_the_structures_mesh": [["Si to 1 Mo and 1 Si", 0.0], ["Si to 1 Mo and 1 Si", 0.04], ["Si to 2 Si", 0.1]], "structure_Å": "F1 0.00 0.00 2.26; Si2 0.92 -0.98 1.35; I3 2.66 -1.78 2.96; Mo(s) 1.35 -0.66 -1.11; Si(s) -0.19 -2.60 0.17"}, "doubts": ["Some of these results are doubtful; see the notes after them."], "notes_on_the_results": {"doubts": ["In DFT 1 of its 5 starts didn't stay whole, and the lowest of those became SiF* + I*, so this minimum may be a high and short-lived one, whose energy is no guide to how strongly the face binds it."]}, "run_times": ["a search for a fragment's poses with the learned potential PET-MAD (87 atoms): 637 s on 16 vCPUs (AMD EPYC).", "relaxations with a learned potential, and not DFT (87 atoms): 7 s on one shared H100.", "rev-vdW-DF2 relaxation of a slab, 6 runs (84 to 87 atoms): 23 to 137 s each on 16 vCPUs (AMD EPYC).", "rev-vdW-DF2 single point on a slab, with a search for lower electronic states, 3 runs (84 to 87 atoms): 16 to 286 s each on 16 vCPUs (AMD EPYC).", "r²SCAN+rVV10 single point on a slab, with a search for lower electronic states, 2 runs (84 to 87 atoms): 92 to 154 s each on 16 vCPUs (AMD EPYC).", "optB88-vdW single point on a slab, with a search for lower electronic states, 2 runs (84 to 87 atoms): 29 to 38 s each on 16 vCPUs (AMD EPYC).", "RPBE single point on a slab, with a search for lower electronic states, 2 runs (84 to 87 atoms): 41 to 46 s each on 16 vCPUs (AMD EPYC).", "rev-vdW-DF2 force constants of an adsorbate by finite differences in the DFT code (87 atoms): 253 s on 16 vCPUs (AMD EPYC)."]}